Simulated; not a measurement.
{"formula": "K6ICl5", "space_group": "C2/m", "property": "relaxed structure and formation energy", "method": {"name": "r²SCAN+rVV10", "program": "dft"}, "notes": ["A learned potential took the relaxation's first steps, and DFT finished it. No distortion of lower symmetry was looked for, except any that an order of spins or orbitals brings, so the crystal may be unstable against one.", "The values with spin–orbit coupling rest on a further run, with no atom moved. All the others leave it out.", "The hull is built from a list of measured and predicted phases of these elements, in the same method. Most of those were relaxed by a learned potential and then loosely by DFT, which in a few left the potential's cell as it was.", "A label such as K1 counts that element's sites, in the structure's order.", "The formation energy is relative to bcc K, solid I₂ and Cl₂ molecules.", "Our list of phases has no other structure of this formula, so none was compared.", "The gap of a halide in r²SCAN+rVV10 is typically 25 to 35% too narrow, by our tests.", "With spin–orbit coupling a gap in r²SCAN+rVV10 is usually too narrow, so it needn't be nearer the real one than the gap without."], "values": {"formation_energy_eV_per_atom": -2.172, "energy_above_hull_meV_per_atom": 17, "cohesive_energy_eV_per_atom": 3.3, "band_gap_eV": 5.06, "gap_is_direct": true, "least_direct_gap_eV": 5.06, "density_g_per_cm3": 2.3, "volume_Å3_per_atom": 32.38, "magnetic_order": "none", "formation_energy_with_spin_orbit_eV_per_atom": -2.169, "band_gap_with_spin_orbit_eV": 4.83, "least_direct_gap_with_spin_orbit_eV": 4.83, "dimensions_of_bonding": 3, "is_polar": false, "nearest_neighbours_Å": {"K–Cl": 3.03, "K–I": 3.35}, "neighbours": {"K1": "5 Cl (1 at 3.03, 2 at 3.16 and 2 at 3.18 Å) and 1 I at 3.35 Å [KCl₅I octahedron, angles 87 to 93°]", "K2": "5 Cl at 3.06 to 3.23 Å and 1 I at 3.35 Å [KCl₅I octahedron, angles 86 to 93°]", "I": "6 K at 3.35 Å", "Cl1": "6 K (2 at 3.03 and 4 at 3.21 Å)", "Cl2": "6 K (2 at 3.16, 2 at 3.17 and 2 at 3.18 Å)", "Cl3": "6 K (2 at 3.06, 2 at 3.16 and 2 at 3.23 Å)"}, "lowest_mixture_of_other_formulas": [{"formula": "KCl", "space_group": "Fm-3m", "share_of_atoms": 0.833, "formation_energy_eV_per_atom": -2.288, "structure_is_from": "the Materials Project"}, {"formula": "KI", "space_group": "Fm-3m", "share_of_atoms": 0.167, "formation_energy_eV_per_atom": -1.693, "structure_is_from": "the Materials Project"}], "energy_above_that_mixture_meV_per_atom": 17}, "structure": {"cell": {"a": 7.816, "b": 13.522, "c": 7.805, "beta": 109.59}, "sites": [["K", "4i", 0.2653, 0, 0.7397], ["K", "8j", 0.2366, 0.3233, 0.741], ["I", "2a", 0, 0, 0], ["Cl", "2d", 0, 0.5, 0.5], ["Cl", "4g", 0, 0.3331, 0], ["Cl", "4h", 0, 0.162, 0.5]], "relaxed_in": "r²SCAN+rVV10", "before_relaxation": {"source": "a calculated one from the Alexandria database", "space_group": "C2/m", "cell": {"a": 8.006, "b": 13.856, "c": 7.98, "beta": 109.63}, "sites": [["K", "4i", 0.2643, 0, 0.7387], ["K", "8j", 0.2372, 0.3236, 0.7432], ["I", "2a", 0, 0, 0], ["Cl", "2d", 0, 0.5, 0.5], ["Cl", "4g", 0, 0.3331, 0], ["Cl", "4h", 0, 0.1646, 0.5]]}}, "notes_on_the_results": {"notes": ["The relaxed crystal is itself among the listed phases, one from Alexandria.", "No moments survive from a start with parallel spins.", "The band gap is direct, at Γ."], "on_the_method": {"known_error": "On compounds with a large volume per atom in our tests, it missed measured formation enthalpies by 0.06 eV per atom and volumes by 1.7% on average. Its competing phases and elements may have used any of our builds. Put on one zero, their energies agreed within 0.13 meV per atom in nine of ten, but about one magnetic run in fifty ended in another state."}}, "run_times": {"relaxation_and_ground_state": ["The learned potential PET-MAD, first guess at the structure, which DFT may not use (12 atoms): 12 s on 4 vCPUs (AMD EPYC).", "r²SCAN+rVV10 single point, 2 runs (12 atoms, 3×3×3 k-mesh): 7 s and 22 s (spin-polarised) on 4 vCPUs (Intel Xeon).", "r²SCAN+rVV10 single point (12 atoms, 5×5×5 k-mesh): 12 s on 16 vCPUs (Intel Xeon).", "r²SCAN+rVV10 relaxation (12 atoms, 3×3×3 k-mesh, 4 steps): 10 s on 16 vCPUs (Intel Xeon).", "r²SCAN+rVV10 single point with band energies (12 atoms, 3×3×3 k-mesh, bands at 80 k-points): 8 s on 16 vCPUs (AMD EPYC).", "r²SCAN+rVV10 single point with band energies (12 atoms, 3×3×3 k-mesh, bands at 5 k-points): 15 s on 4 vCPUs (Intel Xeon).", "r²SCAN+rVV10+SOC single point with band energies, 2 runs (12 atoms, 3×3×3 k-mesh): 7 s (with a search for the band edges over many further k-points) and 12 s (bands at 10 k-points) on 16 vCPUs.", "Together these used 17 vCPU-minutes."]}}